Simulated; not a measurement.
{"formula": "Ba2CaSi4B2O14", "space_group": "I-42m", "property": "shifts of the vibrations at Γ with pressure", "method": {"name": "harmonic modes at Γ, from force constants by perturbation theory in r²SCAN, in cells with 2% less and more volume, with the shape and atoms relaxed", "program": "The DFT code, with our own scripts for the modes and their slopes", "known_error": "In our tests on 14 insulators without moments, half of 62 measured slopes, all under 10 cm⁻¹ per GPa, were met within 0.4, and nine in ten within 1.1."}, "notes": ["A Grüneisen parameter is −d ln ν/d ln V, and a slope is that times the frequency over the bulk modulus, both at zero pressure and 0 K.", "In our tests, two codes' Grüneisen parameters differed by up to 0.15 for lines above 170 cm⁻¹, and mostly by up to 0.4 for those from 90 to 150, and none under 90 was compared. For a line near 90 cm⁻¹ that pressure softens fast, they were −5.9 and −4.4.", "Polar modes are taken at their transverse frequencies.", "The remaining notes are on the crystal's structure and ground state.", "The gap in r²SCAN is typically 20 to 30% too narrow, by our tests."], "structure": {"cell": {"a": 10.947, "c": 10.296}, "sites": [["Ba", "8i", 0.2048, 0.2048, 0.4991], ["Ca", "4e", 0, 0, 0.2553], ["Si", "16j", 0.0146, 0.2987, 0.7636], ["B", "8f", 0.167, 0, 0], ["O", "8i", 0.0937, 0.0937, 0.0664], ["O", "16j", 0.0029, 0.1969, 0.3455], ["O", "16j", 0.0604, 0.2462, 0.9023], ["O", "16j", 0.1107, 0.3765, 0.2116]], "relaxed_in": "r²SCAN", "starting_structure": "a measured one from the Crystallography Open Database"}, "values": {"highest_mode_slope_cm-1_per_GPa": 5.3, "highest_mode_gruneisen_parameter": 0.44, "least_gruneisen_parameter_of_modes_from_50_cm-1": -2.6, "modes": [{"frequency_cm-1": 52, "symmetry": "A2", "allowed_in": "neither Raman nor infrared", "gruneisen_parameter": 2.6, "slope_cm-1_per_GPa": 1.4, "kinetic_energy_and_motion": "Ba 74%, O 24%"}, {"frequency_cm-1": 56, "symmetry": "E", "allowed_in": "Raman and infrared", "gruneisen_parameter": -1.6, "slope_cm-1_per_GPa": -1.0, "kinetic_energy_and_motion": "Ba 48%, O 40%"}, {"frequency_cm-1": 73, "symmetry": "B1", "allowed_in": "Raman", "gruneisen_parameter": -2.6, "slope_cm-1_per_GPa": -2.0, "kinetic_energy_and_motion": "O 81%"}, {"frequency_cm-1": 81, "symmetry": "A1", "allowed_in": "Raman", "gruneisen_parameter": 2.3, "slope_cm-1_per_GPa": 2.0, "kinetic_energy_and_motion": "Ba 96%"}, {"frequency_cm-1": 86, "symmetry": "B2", "allowed_in": "Raman and infrared", "gruneisen_parameter": 3.4, "slope_cm-1_per_GPa": 3.1, "kinetic_energy_and_motion": "Ba 93%"}, {"frequency_cm-1": 93, "symmetry": "B1", "allowed_in": "Raman", "gruneisen_parameter": 1.8, "slope_cm-1_per_GPa": 1.7, "kinetic_energy_and_motion": "Ba 80%, O 17%"}, {"frequency_cm-1": 96, "symmetry": "B2", "allowed_in": "Raman and infrared", "gruneisen_parameter": -1.6, "slope_cm-1_per_GPa": -1.7, "kinetic_energy_and_motion": "O 91%"}, {"frequency_cm-1": 99, "symmetry": "A2", "allowed_in": "neither Raman nor infrared", "gruneisen_parameter": -0.9, "slope_cm-1_per_GPa": -1.0, "kinetic_energy_and_motion": "O 79%"}, {"frequency_cm-1": 100, "symmetry": "E", "allowed_in": "Raman and infrared", "gruneisen_parameter": 1.8, "slope_cm-1_per_GPa": 1.9, "kinetic_energy_and_motion": "Ba 71%, O 20%"}, {"frequency_cm-1": 102, "symmetry": "A1", "allowed_in": "Raman", "gruneisen_parameter": 2.3, "slope_cm-1_per_GPa": 2.5, "kinetic_energy_and_motion": "Ba 93%"}, {"frequency_cm-1": 110, "symmetry": "E", "allowed_in": "Raman and infrared", "gruneisen_parameter": 1.9, "slope_cm-1_per_GPa": 2.3, "kinetic_energy_and_motion": "Ba 65%, O 23%"}, {"frequency_cm-1": 116, "symmetry": "B2", "allowed_in": "Raman and infrared", "gruneisen_parameter": 3.0, "slope_cm-1_per_GPa": 3.7, "kinetic_energy_and_motion": "Ba 60%, O 26%"}, {"frequency_cm-1": 120, "symmetry": "E", "allowed_in": "Raman and infrared", "gruneisen_parameter": 2.0, "slope_cm-1_per_GPa": 2.5, "kinetic_energy_and_motion": "O 42%, Ba 37%"}, {"frequency_cm-1": 123, "symmetry": "E", "allowed_in": "Raman and infrared", "gruneisen_parameter": 1.8, "slope_cm-1_per_GPa": 2.4, "kinetic_energy_and_motion": "O 55%, Ba 26%, Si 16%"}, {"frequency_cm-1": 134, "symmetry": "E", "allowed_in": "Raman and infrared", "gruneisen_parameter": 1.0, "slope_cm-1_per_GPa": 1.5, "kinetic_energy_and_motion": "O 51%, Ca 21%, Si 20%"}, {"frequency_cm-1": 137, "symmetry": "A2", "allowed_in": "neither Raman nor infrared", "gruneisen_parameter": 3.1, "slope_cm-1_per_GPa": 4.5, "kinetic_energy_and_motion": "O 61%, Si 23%"}, {"frequency_cm-1": 138, "symmetry": "B1", "allowed_in": "Raman", "gruneisen_parameter": 0.4, "slope_cm-1_per_GPa": 0.6, "kinetic_energy_and_motion": "O 81%"}, {"frequency_cm-1": 170, "symmetry": "A2", "allowed_in": "neither Raman nor infrared", "gruneisen_parameter": 1.63, "slope_cm-1_per_GPa": 3.0, "kinetic_energy_and_motion": "O 78%"}, {"frequency_cm-1": 184, "symmetry": "A1", "allowed_in": "Raman", "gruneisen_parameter": 1.46, "slope_cm-1_per_GPa": 2.9, "kinetic_energy_and_motion": "O 68%, Si 22%"}, {"frequency_cm-1": 184, "symmetry": "B2", "allowed_in": "Raman and infrared", "gruneisen_parameter": 0.47, "slope_cm-1_per_GPa": 0.9, "kinetic_energy_and_motion": "O 41%, Ca 40%, Si 17%"}, {"frequency_cm-1": 196, "symmetry": "B1", "allowed_in": "Raman", "gruneisen_parameter": 0.37, "slope_cm-1_per_GPa": 0.8, "kinetic_energy_and_motion": "O 63%, Si 30%"}, {"frequency_cm-1": 200, "symmetry": "E", "allowed_in": "Raman and infrared", "gruneisen_parameter": 0.79, "slope_cm-1_per_GPa": 1.7, "kinetic_energy_and_motion": "O 63%, Ca 22%"}, {"frequency_cm-1": 222, "symmetry": "A1", "allowed_in": "Raman", "gruneisen_parameter": 1.11, "slope_cm-1_per_GPa": 2.6, "kinetic_energy_and_motion": "Ca 79%"}, {"frequency_cm-1": 225, "symmetry": "E", "allowed_in": "Raman and infrared", "gruneisen_parameter": 1.56, "slope_cm-1_per_GPa": 3.8, "kinetic_energy_and_motion": "Ca 54%, O 35%"}, {"frequency_cm-1": 225, "symmetry": "B2", "allowed_in": "Raman and infrared", "gruneisen_parameter": 0.98, "slope_cm-1_per_GPa": 2.4, "kinetic_energy_and_motion": "O 78%, Ca 18%"}, {"frequency_cm-1": 240, "symmetry": "E", "allowed_in": "Raman and infrared", "gruneisen_parameter": 1.1, "slope_cm-1_per_GPa": 2.8, "kinetic_energy_and_motion": "O 61%, Ca 29%"}, {"frequency_cm-1": 243, "symmetry": "B2", "allowed_in": "Raman and infrared", "gruneisen_parameter": 0.76, "slope_cm-1_per_GPa": 2.0, "kinetic_energy_and_motion": "O 93%"}, {"frequency_cm-1": 252, "symmetry": "A1", "allowed_in": "Raman", "gruneisen_parameter": 0.76, "slope_cm-1_per_GPa": 2.0, "kinetic_energy_and_motion": "O 70%, Si 29%"}, {"frequency_cm-1": 253, "symmetry": "B1", "allowed_in": "Raman", "gruneisen_parameter": 1.43, "slope_cm-1_per_GPa": 3.9, "kinetic_energy_and_motion": "O 73%, Si 27%"}, {"frequency_cm-1": 265, "symmetry": "B2", "allowed_in": "Raman and infrared", "gruneisen_parameter": 1.6, "slope_cm-1_per_GPa": 4.5, "kinetic_energy_and_motion": "O 41%, Ca 30%, Si 27%"}, {"frequency_cm-1": 270, "symmetry": "E", "allowed_in": "Raman and infrared", "gruneisen_parameter": 0.72, "slope_cm-1_per_GPa": 2.1, "kinetic_energy_and_motion": "O 75%, Si 15%"}, {"frequency_cm-1": 289, "symmetry": "E", "allowed_in": "Raman and infrared", "gruneisen_parameter": 0.85, "slope_cm-1_per_GPa": 2.6, "kinetic_energy_and_motion": "O 72%, Ca 18%"}, {"frequency_cm-1": 305, "symmetry": "A1", "allowed_in": "Raman", "gruneisen_parameter": 0.73, "slope_cm-1_per_GPa": 2.4, "kinetic_energy_and_motion": "O 75%, Si 23%"}, {"frequency_cm-1": 307, "symmetry": "B1", "allowed_in": "Raman", "gruneisen_parameter": 1.04, "slope_cm-1_per_GPa": 3.4, "kinetic_energy_and_motion": "O 93%"}, {"frequency_cm-1": 309, "symmetry": "E", "allowed_in": "Raman and infrared", "gruneisen_parameter": 0.74, "slope_cm-1_per_GPa": 2.5, "kinetic_energy_and_motion": "O 85%"}, {"frequency_cm-1": 320, "symmetry": "A2", "allowed_in": "neither Raman nor infrared", "gruneisen_parameter": 0.62, "slope_cm-1_per_GPa": 2.1, "kinetic_energy_and_motion": "O 84%"}, {"frequency_cm-1": 338, "symmetry": "E", "allowed_in": "Raman and infrared", "gruneisen_parameter": 1.31, "slope_cm-1_per_GPa": 4.7, "kinetic_energy_and_motion": "O 88%"}, {"frequency_cm-1": 356, "symmetry": "E", "allowed_in": "Raman and infrared", "gruneisen_parameter": 0.93, "slope_cm-1_per_GPa": 3.6, "kinetic_energy_and_motion": "O 90%"}, {"frequency_cm-1": 357, "symmetry": "A1", "allowed_in": "Raman", "gruneisen_parameter": 0.88, "slope_cm-1_per_GPa": 3.4, "kinetic_energy_and_motion": "O 81%"}, {"frequency_cm-1": 369, "symmetry": "B2", "allowed_in": "Raman and infrared", "gruneisen_parameter": 0.99, "slope_cm-1_per_GPa": 3.9, "kinetic_energy_and_motion": "O 94%"}, {"frequency_cm-1": 370, "symmetry": "A2", "allowed_in": "neither Raman nor infrared", "gruneisen_parameter": 0.43, "slope_cm-1_per_GPa": 1.7, "kinetic_energy_and_motion": "O 96%"}, {"frequency_cm-1": 386, "symmetry": "E", "allowed_in": "Raman and infrared", "gruneisen_parameter": 0.56, "slope_cm-1_per_GPa": 2.3, "kinetic_energy_and_motion": "O 82%"}, {"frequency_cm-1": 399, "symmetry": "B2", "allowed_in": "Raman and infrared", "gruneisen_parameter": 0.74, "slope_cm-1_per_GPa": 3.2, "kinetic_energy_and_motion": "O 76%, Si 18%"}, {"frequency_cm-1": 409, "symmetry": "E", "allowed_in": "Raman and infrared", "gruneisen_parameter": 0.67, "slope_cm-1_per_GPa": 3.0, "kinetic_energy_and_motion": "O 78%"}, {"frequency_cm-1": 416, "symmetry": "A2", "allowed_in": "neither Raman nor infrared", "gruneisen_parameter": 0.01, "slope_cm-1_per_GPa": 0.1, "kinetic_energy_and_motion": "O 52%, Si 41%"}, {"frequency_cm-1": 420, "symmetry": "B1", "allowed_in": "Raman", "gruneisen_parameter": 0.2, "slope_cm-1_per_GPa": 0.9, "kinetic_energy_and_motion": "O 70%, Si 26%"}, {"frequency_cm-1": 420, "symmetry": "A1", "allowed_in": "Raman", "gruneisen_parameter": 0.26, "slope_cm-1_per_GPa": 1.2, "kinetic_energy_and_motion": "O 82%, Si 17%"}, {"frequency_cm-1": 423, "symmetry": "E", "allowed_in": "Raman and infrared", "gruneisen_parameter": 0.61, "slope_cm-1_per_GPa": 2.8, "kinetic_energy_and_motion": "O 89%"}, {"frequency_cm-1": 424, "symmetry": "A2", "allowed_in": "neither Raman nor infrared", "gruneisen_parameter": 0.34, "slope_cm-1_per_GPa": 1.6, "kinetic_energy_and_motion": "O 60%, Si 37%"}, {"frequency_cm-1": 434, "symmetry": "B2", "allowed_in": "Raman and infrared", "gruneisen_parameter": 0.84, "slope_cm-1_per_GPa": 3.9, "kinetic_energy_and_motion": "O 81%"}, {"frequency_cm-1": 439, "symmetry": "A1", "allowed_in": "Raman", "gruneisen_parameter": 1.0, "slope_cm-1_per_GPa": 4.7, "kinetic_energy_and_motion": "O 75%, Si 22%"}, {"frequency_cm-1": 445, "symmetry": "E", "allowed_in": "Raman and infrared", "gruneisen_parameter": 0.56, "slope_cm-1_per_GPa": 2.7, "kinetic_energy_and_motion": "O 77%"}, {"frequency_cm-1": 457, "symmetry": "B1", "allowed_in": "Raman", "gruneisen_parameter": 0.86, "slope_cm-1_per_GPa": 4.2, "kinetic_energy_and_motion": "O 89%"}, {"frequency_cm-1": 466, "symmetry": "A1", "allowed_in": "Raman", "gruneisen_parameter": 0.77, "slope_cm-1_per_GPa": 3.9, "kinetic_energy_and_motion": "O 95%"}, {"frequency_cm-1": 468, "symmetry": "A2", "allowed_in": "neither Raman nor infrared", "gruneisen_parameter": 0.65, "slope_cm-1_per_GPa": 3.3, "kinetic_energy_and_motion": "O 93%"}, {"frequency_cm-1": 468, "symmetry": "B2", "allowed_in": "Raman and infrared", "gruneisen_parameter": 0.63, "slope_cm-1_per_GPa": 3.1, "kinetic_energy_and_motion": "O 83%"}, {"frequency_cm-1": 468, "symmetry": "E", "allowed_in": "Raman and infrared", "gruneisen_parameter": 0.27, "slope_cm-1_per_GPa": 1.4, "kinetic_energy_and_motion": "O 69%, Si 27%"}, {"frequency_cm-1": 483, "symmetry": "E", "allowed_in": "Raman and infrared", "gruneisen_parameter": 0.42, "slope_cm-1_per_GPa": 2.2, "kinetic_energy_and_motion": "O 79%, Si 17%"}, {"frequency_cm-1": 504, "symmetry": "A1", "allowed_in": "Raman", "gruneisen_parameter": 0.53, "slope_cm-1_per_GPa": 2.9, "kinetic_energy_and_motion": "O 85%"}, {"frequency_cm-1": 515, "symmetry": "B1", "allowed_in": "Raman", "gruneisen_parameter": 0.26, "slope_cm-1_per_GPa": 1.4, "kinetic_energy_and_motion": "O 68%, Si 19%"}, {"frequency_cm-1": 532, "symmetry": "E", "allowed_in": "Raman and infrared", "gruneisen_parameter": 0.58, "slope_cm-1_per_GPa": 3.3, "kinetic_energy_and_motion": "O 66%, Si 29%"}, {"frequency_cm-1": 545, "symmetry": "A1", "allowed_in": "Raman", "gruneisen_parameter": 0.84, "slope_cm-1_per_GPa": 4.9, "kinetic_energy_and_motion": "O 82%"}, {"frequency_cm-1": 549, "symmetry": "A2", "allowed_in": "neither Raman nor infrared", "gruneisen_parameter": 0.3, "slope_cm-1_per_GPa": 1.7, "kinetic_energy_and_motion": "Si 45%, O 44%"}, {"frequency_cm-1": 562, "symmetry": "E", "allowed_in": "Raman and infrared", "gruneisen_parameter": 0.69, "slope_cm-1_per_GPa": 4.2, "kinetic_energy_and_motion": "O 75%, Si 20%"}, {"frequency_cm-1": 596, "symmetry": "B2", "allowed_in": "Raman and infrared", "gruneisen_parameter": 0.66, "slope_cm-1_per_GPa": 4.2, "kinetic_energy_and_motion": "O 73%, Si 23%"}, {"frequency_cm-1": 634, "symmetry": "A1", "allowed_in": "Raman", "gruneisen_parameter": 0.45, "slope_cm-1_per_GPa": 3.1, "kinetic_energy_and_motion": "O 52%, Si 47%"}, {"frequency_cm-1": 650, "symmetry": "E", "allowed_in": "Raman and infrared", "gruneisen_parameter": 0.48, "slope_cm-1_per_GPa": 3.3, "kinetic_energy_and_motion": "Si 50%, O 43%"}, {"frequency_cm-1": 661, "symmetry": "A1", "allowed_in": "Raman", "gruneisen_parameter": 0.55, "slope_cm-1_per_GPa": 3.9, "kinetic_energy_and_motion": "O 96%"}, {"frequency_cm-1": 670, "symmetry": "A2", "allowed_in": "neither Raman nor infrared", "gruneisen_parameter": 0.34, "slope_cm-1_per_GPa": 2.4, "kinetic_energy_and_motion": "O 63%, B 32%"}, {"frequency_cm-1": 675, "symmetry": "E", "allowed_in": "Raman and infrared", "gruneisen_parameter": 0.5, "slope_cm-1_per_GPa": 3.6, "kinetic_energy_and_motion": "Si 54%, O 45%"}, {"frequency_cm-1": 735, "symmetry": "B1", "allowed_in": "Raman", "gruneisen_parameter": 0.59, "slope_cm-1_per_GPa": 4.7, "kinetic_energy_and_motion": "O 62%, B 25%"}, {"frequency_cm-1": 761, "symmetry": "B1", "allowed_in": "Raman", "gruneisen_parameter": 0.56, "slope_cm-1_per_GPa": 4.6, "kinetic_energy_and_motion": "Si 80%, O 19%"}, {"frequency_cm-1": 762, "symmetry": "E", "allowed_in": "Raman and infrared", "gruneisen_parameter": 0.5, "slope_cm-1_per_GPa": 4.1, "kinetic_energy_and_motion": "O 60%, Si 22%, B 18%"}, {"frequency_cm-1": 775, "symmetry": "B2", "allowed_in": "Raman and infrared", "gruneisen_parameter": 0.52, "slope_cm-1_per_GPa": 4.3, "kinetic_energy_and_motion": "Si 77%, O 19%"}, {"frequency_cm-1": 850, "symmetry": "A2", "allowed_in": "neither Raman nor infrared", "gruneisen_parameter": 0.72, "slope_cm-1_per_GPa": 6.5, "kinetic_energy_and_motion": "B 66%, Si 19%; stretches B–O"}, {"frequency_cm-1": 898, "symmetry": "E", "allowed_in": "Raman and infrared", "gruneisen_parameter": 0.62, "slope_cm-1_per_GPa": 6.0, "kinetic_energy_and_motion": "B 58%, O 26%, Si 16%"}, {"frequency_cm-1": 900, "symmetry": "A2", "allowed_in": "neither Raman nor infrared", "gruneisen_parameter": 0.47, "slope_cm-1_per_GPa": 4.5, "kinetic_energy_and_motion": "B 49%, O 47%; stretches B–O"}, {"frequency_cm-1": 917, "symmetry": "B2", "allowed_in": "Raman and infrared", "gruneisen_parameter": 0.53, "slope_cm-1_per_GPa": 5.2, "kinetic_energy_and_motion": "O 64%, B 28%"}, {"frequency_cm-1": 921, "symmetry": "E", "allowed_in": "Raman and infrared", "gruneisen_parameter": 0.58, "slope_cm-1_per_GPa": 5.7, "kinetic_energy_and_motion": "O 48%, B 47%; stretches B–O"}, {"frequency_cm-1": 926, "symmetry": "B1", "allowed_in": "Raman", "gruneisen_parameter": 0.65, "slope_cm-1_per_GPa": 6.5, "kinetic_energy_and_motion": "O 56%, B 38%; stretches B–O"}, {"frequency_cm-1": 943, "symmetry": "B2", "allowed_in": "Raman and infrared", "gruneisen_parameter": 0.81, "slope_cm-1_per_GPa": 8.1, "kinetic_energy_and_motion": "O 59%, B 29%; stretches B–O"}, {"frequency_cm-1": 944, "symmetry": "E", "allowed_in": "Raman and infrared", "gruneisen_parameter": 0.5, "slope_cm-1_per_GPa": 5.1, "kinetic_energy_and_motion": "O 50%, B 36%; stretches B–O"}, {"frequency_cm-1": 950, "symmetry": "A1", "allowed_in": "Raman", "gruneisen_parameter": 0.47, "slope_cm-1_per_GPa": 4.8, "kinetic_energy_and_motion": "B 53%, O 30%, Si 17%"}, {"frequency_cm-1": 956, "symmetry": "B1", "allowed_in": "Raman", "gruneisen_parameter": 0.49, "slope_cm-1_per_GPa": 5.0, "kinetic_energy_and_motion": "O 76%, Si 24%"}, {"frequency_cm-1": 959, "symmetry": "E", "allowed_in": "Raman and infrared", "gruneisen_parameter": 0.68, "slope_cm-1_per_GPa": 7.0, "kinetic_energy_and_motion": "O 70%, Si 17%"}, {"frequency_cm-1": 981, "symmetry": "A2", "allowed_in": "neither Raman nor infrared", "gruneisen_parameter": 0.65, "slope_cm-1_per_GPa": 6.8, "kinetic_energy_and_motion": "O 61%, Si 37%"}, {"frequency_cm-1": 998, "symmetry": "E", "allowed_in": "Raman and infrared", "gruneisen_parameter": 0.56, "slope_cm-1_per_GPa": 6.0, "kinetic_energy_and_motion": "O 53%, Si 42%"}, {"frequency_cm-1": 1013, "symmetry": "E", "allowed_in": "Raman and infrared", "gruneisen_parameter": 0.55, "slope_cm-1_per_GPa": 5.9, "kinetic_energy_and_motion": "O 45%, Si 32%, B 23%"}, {"frequency_cm-1": 1015, "symmetry": "A2", "allowed_in": "neither Raman nor infrared", "gruneisen_parameter": 0.6, "slope_cm-1_per_GPa": 6.5, "kinetic_energy_and_motion": "O 74%, Si 20%"}, {"frequency_cm-1": 1020, "symmetry": "B2", "allowed_in": "Raman and infrared", "gruneisen_parameter": 0.57, "slope_cm-1_per_GPa": 6.2, "kinetic_energy_and_motion": "O 49%, Si 40%"}, {"frequency_cm-1": 1021, "symmetry": "A1", "allowed_in": "Raman", "gruneisen_parameter": 0.62, "slope_cm-1_per_GPa": 6.8, "kinetic_energy_and_motion": "O 76%, Si 21%"}, {"frequency_cm-1": 1037, "symmetry": "A2", "allowed_in": "neither Raman nor infrared", "gruneisen_parameter": 0.57, "slope_cm-1_per_GPa": 6.3, "kinetic_energy_and_motion": "O 68%, Si 24%"}, {"frequency_cm-1": 1052, "symmetry": "A1", "allowed_in": "Raman", "gruneisen_parameter": 0.55, "slope_cm-1_per_GPa": 6.2, "kinetic_energy_and_motion": "O 56%, Si 40%"}, {"frequency_cm-1": 1057, "symmetry": "B2", "allowed_in": "Raman and infrared", "gruneisen_parameter": 0.42, "slope_cm-1_per_GPa": 4.7, "kinetic_energy_and_motion": "B 61%, O 35%; stretches B–O"}, {"frequency_cm-1": 1063, "symmetry": "B1", "allowed_in": "Raman", "gruneisen_parameter": 0.42, "slope_cm-1_per_GPa": 4.8, "kinetic_energy_and_motion": "O 77%, Si 22%"}, {"frequency_cm-1": 1090, "symmetry": "E", "allowed_in": "Raman and infrared", "gruneisen_parameter": 0.47, "slope_cm-1_per_GPa": 5.5, "kinetic_energy_and_motion": "O 78%, Si 17%"}, {"frequency_cm-1": 1095, "symmetry": "B1", "allowed_in": "Raman", "gruneisen_parameter": 0.36, "slope_cm-1_per_GPa": 4.2, "kinetic_energy_and_motion": "O 75%, Si 16%"}, {"frequency_cm-1": 1099, "symmetry": "E", "allowed_in": "Raman and infrared", "gruneisen_parameter": 0.47, "slope_cm-1_per_GPa": 5.5, "kinetic_energy_and_motion": "O 74%, Si 15%"}, {"frequency_cm-1": 1107, "symmetry": "E", "allowed_in": "Raman and infrared", "gruneisen_parameter": 0.38, "slope_cm-1_per_GPa": 4.5, "kinetic_energy_and_motion": "O 60%, B 22%, Si 17%; stretches B–O"}, {"frequency_cm-1": 1107, "symmetry": "A1", "allowed_in": "Raman", "gruneisen_parameter": 0.48, "slope_cm-1_per_GPa": 5.7, "kinetic_energy_and_motion": "O 61%, B 26%; stretches B–O"}, {"frequency_cm-1": 1129, "symmetry": "B2", "allowed_in": "Raman and infrared", "gruneisen_parameter": 0.44, "slope_cm-1_per_GPa": 5.3, "kinetic_energy_and_motion": "O 57%, B 32%"}], "bulk_modulus_GPa": 93, "percent_change_of_axes_for_1_percent_of_volume": {"a": 0.28, "c": 0.44}}, "ground_state": {"method": "r²SCAN", "program": "dft", "energy_above_hull_meV_per_atom": 0, "magnetic_order": "none"}, "notes_on_the_results": {"notes": ["A separate calculation of its harmonic spectrum, by frozen waves, found no imaginary mode at its own wavevectors."]}, "run_times": {"this_property": ["r²SCAN relaxation in a fixed cell, 5 runs (46 atoms, 4×4×4 k-mesh): from 34 s (2 steps) to 63 s (5 steps) on 16 vCPUs (AMD EPYC), summing to 3.9 min.", "r²SCAN DFPT Γ-point phonons with their ground state, 3 runs (46 atoms, 3×3×3 k-mesh): 2.3 to 2.8 min each on 16 vCPUs (AMD EPYC), summing to 7.6 min.", "Together these used 3.1 vCPU-hours."]}}